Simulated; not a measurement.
{"formula": "AgPbSbS3", "space_group": "P2_1/c", "property": "spin–orbit splittings at the band edges", "method": {"name": "r²SCAN with spin–orbit coupling", "program": "dft", "known_error": "In our tests on 11 semiconductors with no atom heavier than tellurium, r²SCAN's split-off energies were typically 5% under the measured ones (in Carrier and Wei, arXiv:cond-mat/0403409), while its gaps are usually too narrow, and its spin splittings have had only one test against measurement (Sakano et al., arXiv:1205.3005)."}, "notes": ["The bands, and so the gap, were made self-consistent with spin–orbit coupling, with no atom moved.", "The crystal has an inversion, which with time reversal keeps every level twofold, so no band's spins are split.", "Coordinates of k are in the reciprocal axes of the conventional cell.", "The remaining notes are on the crystal's structure and ground state.", "r²SCAN puts Cu's and Ag's filled d levels too high, so such a compound's gap is typically 0.6 to 1.1 eV too narrow, and can close.", "With spin–orbit coupling a gap in r²SCAN is usually too narrow, so it needn't be nearer the real one than the gap without."], "caution": "The crystal's structure or ground state is in some doubt; see the notes after the results.", "values": {"r²SCAN_gap_without_the_coupling_eV": 1.46, "r²SCAN_gap_with_the_coupling_eV": 1.19, "valence_top_at": "near k = (0.46, 0, −0.17)", "conduction_bottom_at": "zone-boundary point k = (0.5, 0, 0)", "valence_spin_splitting_meV": 0, "valence_spin_splitting_coefficient_α_eV_Å": 0, "conduction_spin_splitting_meV": 0, "conduction_spin_splitting_coefficient_α_eV_Å": 0}, "measured": ["Measured: band gap 1.5 eV (freieslebenite)."], "structure": {"cell": {"a": 6.054, "b": 12.872, "c": 7.619, "beta": 91.17}, "sites": [["Ag", "4e", 0.2177, 0.2375, 0.3808], ["Pb", "4e", 0.2614, 0.5845, 0.353], ["Sb", "4e", 0.2655, 0.5899, 0.8622], ["S", "4e", 0.1304, 0.1272, 0.6427], ["S", "4e", 0.266, 0.057, 0.1496], ["S", "4e", 0.3543, 0.7203, 0.6381]], "relaxed_in": "r²SCAN", "starting_structure": "a measured one from the Crystallography Open Database"}, "ground_state": {"method": "r²SCAN", "program": "dft", "energy_above_hull_meV_per_atom": 6, "magnetic_order": "none"}, "notes_on_the_results": {"notes": ["Without the coupling, neither edge is a threefold level that lies clear of the other bands, so no split-off energy is given.", "The remaining notes are on the crystal's structure and ground state.", "Learned potentials relaxed some other structures of this formula and put them higher, and DFT didn't calculate them, so one may still be lower.", "The ground state's band edges weren't searched for again with spin–orbit coupling, so its gap with that may be too wide."]}, "run_times": {"this_property": ["r²SCAN+SOC single point with band energies (24 atoms, 18 k-points, with a search for the band edges over many further k-points): 37 s on 16 vCPUs (AMD EPYC)."]}}